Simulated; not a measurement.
{"formula": "CoTi4(PO4)6", "space_group": "R-3", "property": "band gap and magnetic moments under pressure", "method": {"name": "r²SCAN+U (U = 2.3 eV on Co and 1.4 eV on Ti), from cells of slightly less and more volume with the shape and atoms relaxed, at 0 K", "program": "dft", "known_error": "In our tests of r²SCAN on nine mostly stiff crystals without moments, the gap's dE/d ln V was on average 1.0 eV from the measured one and its dE/dP 7 meV per GPa, though a soft crystal's error per GPa can be many times that, and those tests say nothing of a magnet's slopes."}, "notes": ["The remaining notes are on the crystal's structure and ground state.", "In our tests on oxides, the gap in r²SCAN with a U missed measured ones by 0.5 eV on average, and was about as often too wide as too narrow.", "r²SCAN+U can choose the wrong magnetic order, or give one to a crystal that really has none."], "caution": "The crystal's structure or ground state is in some doubt; see the notes after the results.", "values": {"gap_slope_with_pressure_meV_per_GPa": 35.7, "gap_slope_with_log_volume_eV": -4.06, "least_direct_gap_slope_with_log_volume_eV": -3.99, "log_moment_slope_with_log_volume": -0.04, "hydrostatic_bulk_modulus_GPa": 114}, "structure": {"cell": {"a": 8.581, "c": 20.625}, "sites": [["Co", "3a", 0, 0, 0], ["Ti", "6c", 0, 0, 0.1459], ["Ti", "6c", 0, 0, 0.3683], ["P", "18f", 0.0076, 0.292, 0.7462], ["O", "18f", 0.0117, 0.1922, 0.8079], ["O", "18f", 0.0102, 0.1914, 0.6866], ["O", "18f", 0.0219, 0.1965, 0.4187], ["O", "18f", 0.0277, 0.8434, 0.9233]], "relaxed_in": "r²SCAN+U (U = 2.3 eV on Co and 1.4 eV on Ti)", "starting_structure": "a calculated one from the Materials Project"}, "ground_state": {"method": "r²SCAN+U", "program": "dft", "energy_above_hull_meV_per_atom": 0, "band_gap_eV": 3.15, "magnetic_order": "ferromagnetic", "kind_of_order_is_decided_in_this_method": false}, "notes_on_the_results": {"notes": ["With 2% less and more volume (steps of 0.02 in ln V), and the shape and atoms relaxed, in the same magnetic order, the pressure changes by +2.36 and −2.19 GPa, which is a bulk modulus of 114 GPa. Each 1% of volume changes a by 0.21% and c by 0.58%.", "The r²SCAN+U gap changes by +81 meV when squeezed and by −81 meV when stretched, so dE/d ln V is −4.06 eV and dE/dP is 35.7 meV per GPa.", "The least direct gap changes by +80 meV when squeezed and by −79 meV when stretched, so its dE/d ln V is −3.99 eV and its dE/dP is 35.1 meV per GPa.", "The integral of the spin density's size, which is 0.09 μB per atom, changes by +0.09% when squeezed and by −0.08% when stretched, so d ln m/d ln V is −0.04. The net moment doesn't change.", "The remaining notes are on the crystal's structure and ground state.", "The magnetic order is undecided, since the lowest states are too close to rank with confidence. The spins lie 8.5 Å or more apart and hardly couple, so they would be paramagnetic at all but the lowest temperatures."]}, "run_times": {"this_property": ["r²SCAN+U relaxation in a fixed cell, 9 runs (35 atoms, 108 k-points, spin-polarised): from 85 s (1 step) to 8.1 min (5 steps) on 16 vCPUs (AMD EPYC), summing to 44 min.", "r²SCAN+U single point with band energies, 3 runs (35 atoms, 108 k-points, spin-polarised): from 67 s (bands at 48 k-points) to 84 s (bands at 50 k-points) on 16 vCPUs (AMD EPYC), summing to 3.8 min.", "Together these used 13 vCPU-hours."]}}